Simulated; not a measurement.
{"formula": "LaTiSbO6", "space_group": "P312", "property": "piezoelectric response", "method": {"name": "r²SCAN, from the Berry phases and stresses of strained cells, the Born charges and the vibrations at Γ, at 0 K", "program": "dft", "known_error": "In our tests of r²SCAN on three crystals like wurtzite, d₃₃ was 2 to 20% from the measured one, and a soft crystal's coefficients, or those whose electrons' and atoms' parts largely cancel, can be much further off."}, "notes": ["The coefficients are the independent ones of one domain, in Voigt's notation, with x along a and y in the plane of a and b. e is for a held strain, and d for a free crystal. Both change sign in the inverted crystal.", "The values leave out spin–orbit coupling.", "The remaining notes are on the crystal's structure and ground state.", "In a wide-gap oxide of Ti, V, Nb, Ta, Mo or W, the gap in r²SCAN is typically 0 to 15% below the measured edge of absorption, by our tests."], "caution": "The crystal's structure or ground state is in some doubt; see the notes after the results.", "structure": {"cell": {"a": 5.225, "c": 5.187}, "sites": [["La", "1a", 0, 0, 0], ["Ti", "1d", "1/3", "2/3", 0.5], ["Sb", "1f", "2/3", "1/3", 0.5], ["O", "6l", 0.0019, 0.3754, 0.289]], "relaxed_in": "r²SCAN", "starting_structure": "a calculated one from the Materials Project"}, "values": {"largest_longitudinal_e_C_per_m2": 0.15, "largest_longitudinal_d_pC_per_N": 0.2, "largest_shear_d_pC_per_N": 4.9, "size_of_hydrostatic_d_pC_per_N": 0.0, "largest_longitudinal_g_mV_m_per_N": 0.8, "largest_thickness_coupling_k2_percent": 0.0, "largest_shear_thickness_coupling_k2_percent": 0.3, "largest_clamped_film_e31f_C_per_m2": 0.42, "largest_harvesting_figure_GPa": 0.88, "e_C_per_m2": {"e14": -0.28, "e22": -0.15}, "d_pC_per_N": {"d14": -4.9, "d22": -0.2}, "elastic_constants_GPa": {"C11": 267, "C12": 133, "C13": 96.0, "C33": 172, "C44": 56.3, "C15": 25.3}}, "ground_state": {"method": "r²SCAN", "program": "dft", "energy_above_hull_meV_per_atom": 8, "magnetic_order": "none"}, "notes_on_the_results": {"notes": ["The longitudinal e is largest in size along the lattice's [1 −1 0], at −0.15 C/m². Of that, −0.03 comes from the electrons with the atoms held, and −0.12 from the atoms' shifts, to which the vibration at 405 cm⁻¹ (88% O and 12% Sb, by kinetic energy) gives −0.35.", "A plate's most nearly longitudinal thickness vibration has a coupling k² of under 0.1%, however the plate is cut. A shear thickness vibration's k² is up to 0.3%, with the normal along (x, y, z) = (−0.86, 0.00, 0.51). Its motion is along (x, y, z) = (0.00, 1.00, 0.00), with an e of 0.23 C/m² in size and a stiffness at zero field of 86.5 GPa. The static permittivity along that normal is 21.8.", "In a film that its substrate holds in the plane, the transverse coefficient e₃₁,f, which is the charge on its faces for a stretch in the plane, is up to 0.42 C/m² in size, with the film's normal along the lattice's [1 −1 0]. With that normal, e₃₁,f is +0.42 C/m² for a stretch along (x, y, z) = (0.40, 0.70, −0.59), against −0.15 for one across that. Of the +0.42, +0.11 comes from the electrons with the atoms held, and +0.31 from the atoms' shifts, to which the vibration at 474 cm⁻¹ (95% O, by kinetic energy) gives +0.18. The harvesting figure e₃₁,f²/ε is up to 0.88 GPa, with the normal along the lattice's [1 −1 0], where the film's relative permittivity is 22.5.", "In size, the largest longitudinal d is 0.2 pC/N, along the lattice's [1 −1 0]. The largest voltage coefficient g of a plate with electrodes on its faces, which is d over the free crystal's permittivity, both along its normal, is 0.8 mV m/N, along the lattice's [1 −1 0]. The largest shear coefficient of any cut is 4.9 pC/N in size, with the field along a, and the shear in the plane normal to the field. The crystal isn't polar, so an equal pressure on all sides gives no polarisation.", "The remaining notes are on the crystal's structure and ground state.", "The crystal lies 8 meV per atom above another structure of this formula, one built by analogy with a form of LaTiTaO₆, in space group Pna2_1."]}, "run_times": {"this_property": ["r²SCAN DFPT Γ-point phonons, permittivity and Born charges with their ground state (9 atoms, 81 k-points, further k-points of its own for the field's response): 20 s on 16 vCPUs (AMD EPYC).", "r²SCAN single point with Berry-phase polarisation, 5 runs (9 atoms, 5×5×5 k-mesh): 10 to 14 s each on 4 vCPUs (AMD EPYC), summing to 64 s.", "Together these used 9.6 vCPU-minutes."]}}